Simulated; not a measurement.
{"formula": "ZrMn2Pd8", "space_group": "C2/m", "property": "magnetic ground state among collinear orders", "method": {"name": "r²SCAN", "program": "dft", "known_error": "On metals of V to Ni other than oxides and halides in our tests, it told rightly whether a magnet has a net moment or is an antiferromagnet in 82 of 96, made strong magnets' net moments 14% too large on average, and gave moments to 13 of 22 that have no magnetic order. Its competing phases and elements may have used any of our builds. Put on one zero, their energies agreed within 0.13 meV per atom in nine of ten, but about one magnetic run in fifty ended in another state."}, "notes": ["The moments are spins alone, and a site's is that within a sphere whose radius is about 0.4 of its atom's shortest bond.", "A label such as Pd1 counts that element's sites, in the structure's order.", "Plain r²SCAN's moments in the antiferromagnetic metals that we tested were about right where the measured ones are large, but 1 to 2 μB too high where those are about 2 μB or less. Plain r²SCAN also gives moments, small or large, to many metals that have no magnetic order."], "caution": "Some of these results are doubtful; see the notes after them.", "structure": {"cell": {"a": 14.104, "b": 4.007, "c": 6.236, "beta": 106.41}, "sites": [["Zr", "2a", 0, 0, 0], ["Mn", "4i", 0.2752, 0, 0.3533], ["Pd", "4i", 0.0958, 0, 0.4576], ["Pd", "4i", 0.1818, 0, 0.9177], ["Pd", "4i", 0.3594, 0, 0.8087], ["Pd", "4i", 0.4551, 0, 0.275]], "relaxed_in": "r²SCAN", "starting_structure": "a calculated one from the Alexandria database"}, "values": {"magnetic_order": "antiferromagnetic", "kind_of_order_is_decided_in_this_method": true, "net_moment_μB_per_formula_unit": 0.0, "site_moments_μB": {"Mn": [4.14, -4.14], "Pd1": [0.04, -0.04], "Pd2": [0.04, -0.04], "Pd3": [0.04, -0.04], "Pd4": [0.05, -0.05]}, "list_of_orders": [{"order": "the ground state's order (spins opposed in all of the Mn–Mn pairs at 2.98 Å, none at 4.67 Å and none at 6.06 Å)", "energy_meV_per_magnetic_atom": -49}, {"order": "spins opposed in all of the Mn–Mn pairs at 2.98 Å, all at 4.67 Å and none at 6.06 Å", "energy_meV_per_magnetic_atom": -47}, {"order": "spins opposed in all of the Mn–Mn pairs at 2.98 Å, all at 4.67 Å and all at 6.06 Å", "energy_meV_per_magnetic_atom": -40}, {"order": "spins opposed in all of the Mn–Mn pairs at 2.98 Å, none at 4.67 Å and all at 6.06 Å", "energy_meV_per_magnetic_atom": -35}, {"order": "parallel spins", "energy_meV_per_magnetic_atom": 0}]}, "ground_state": {"method": "r²SCAN", "program": "dft", "energy_above_hull_meV_per_atom": 47}, "notes_on_the_results": {"notes": ["By their coarse meshes of k-points, the list's energies can be several meV off.", "Spins are opposed in all of the Mn–Mn pairs at 2.93 Å and in none at 4.01 Å.", "This is the lowest state found from 12 collinear starts. The list's distances and energies, per Mn, are from rougher runs with fewer k-points, on the structure relaxed from parallel spins. With the two compared states relaxed and with the full k-points, this state lies 52 meV per Mn below parallel spins. The list leaves out further states, from −11.5 up."]}}